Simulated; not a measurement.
{"formula": "Ag2SiTeS4", "space_group": "P1", "property": "surface energy and band edges", "of": {"face": "(0 1 1)", "terminations": ["Te, with half a plane of S at 1.24 Å and S at 1.80 Å beneath it as cut", "half a plane of S, with Ag at 0.21 Å, Ag at 0.55 Å, S at 0.86 Å and Si at 1.57 Å beneath it as cut"]}, "method": {"name": "r²SCAN+rVV10 on a slab", "program": "dft"}, "notes": ["The cut isn't flat, but goes round some atoms.", "The slab's two sides differ, so its energy and stress are their means, and any pair of numbers is in the order of the terminations.", "The slab is bare and stoichiometric. A learned potential (PET-OMat) chose its cut.", "The values leave out spin–orbit coupling.", "The remaining notes are on the crystal's structure and ground state.", "r²SCAN+rVV10 puts Cu's and Ag's filled d levels too high, so such a compound's gap is typically 0.6 to 1.1 eV too narrow, and can close."], "caution": "Some of these results are doubtful; see the notes after them.", "values": {"mean_surface_energy_J_per_m2": null, "ionisation_energy_eV": null, "electron_affinity_eV": null}, "structure": {"cell": {"a": 5.889, "b": 6.099, "c": 6.339, "alpha": 107.43, "beta": 114.64, "gamma": 106.56}, "sites": [["Ag", "1a", 0, 0, 0], ["Ag", "1a", -0.0415, 0.314, 0.5721], ["Si", "1a", 0.3673, 0.8743, 0.6655], ["Te", "1a", 0.6121, 0.4493, 0.2135], ["S", "1a", 0.0026, -0.1126, 0.3839], ["S", "1a", 0.3082, 0.8227, 0.9568], ["S", "1a", 0.4356, 0.5498, 0.5313], ["S", "1a", 0.7343, 0.2305, 0.8412]], "relaxed_in": "r²SCAN+rVV10", "starting_structure": "a calculated one from the Alexandria database", "slab": {"atoms": 48, "thickness_A": 17.8, "surface_cell": {"a": 5.89, "b": 10.03, "gamma": 95.2}}}, "ground_state": {"method": "r²SCAN+rVV10", "program": "dft", "energy_above_hull_meV_per_atom": 59, "magnetic_order": "none"}, "notes_on_the_results": {"notes": ["As cut, the slab has an electric field inside, from a polar cut or from charge that passes between its sides, and it wasn't relaxed. Another termination of this face needn't have one. Such a field tilts a slab's levels, and makes its energy depend on its thickness. So its figures are unreliable, and none is given as a value.", "The cut breaks 5.1 Ag–S (2.71 to 2.93 Å), 5.1 Ag–Te (2.87 to 3.23 Å) and 3.4 Te–S (2.82 Å) bonds per nm², besides 3.4 Ag–S (3.21 Å) contacts, for the two new faces together.", "The remaining notes are on the crystal's structure and ground state.", "The crystal's relaxation moved far from the starting structure."], "on_the_method": {"known_error": "None applies, since it gives no value."}}, "run_times": {"this_property": ["The learned potential PET-OMat, first guess at the structure, which DFT may not use (8 atoms): 9 s on 4 vCPUs (AMD EPYC).", "The learned potential PET-OMat, screening and relaxations of candidate slabs, 5 runs (at most 128 atoms): from 56 s (1 face) to 3.7 min (13 faces) on 16 vCPUs, summing to 8.2 min.", "r²SCAN+rVV10 single point, 23 runs: from 10 s (16 atoms, 40 k-points) to 7.4 min (64 atoms, 45 k-points, cell with vacuum) on 16 vCPUs, summing to 34 min.", "r²SCAN+rVV10 single point, 5 runs (8 atoms): from 14 s (80 k-points) to 31 s (108 k-points) on 4 vCPUs (Intel Xeon), summing to 2.0 min.", "r²SCAN+rVV10 relaxation in a fixed cell (48 atoms, 6 k-points, cell with vacuum, 14 steps): 2.1 min on 16 vCPUs (Intel Xeon).", "r²SCAN+rVV10 single point with band energies, 2 runs (8 atoms, bands at 1 k-point): 13 s (4×4×4 k-mesh) and 16 s (100 k-points) on 4 vCPUs (Intel Xeon).", "HSE06 single point with band energies (8 atoms, 100 k-points, bands at 7 k-points): 22 s on 16 vCPUs (AMD EPYC).", "Together these used 12 vCPU-hours.", "These runs were for 9 cuts of its faces together."]}}